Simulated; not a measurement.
{"formula": "Tl2AlF5", "space_group": "Cmcm", "property": "lattice thermal conductivity", "of": {"temperature_K": 600}, "method": {"name": "the phonons' Boltzmann equation with three-phonon, four-phonon and isotope scattering, and wave-like tunnelling between branches, on forces from r²SCAN", "program": "The DFT code, phono3py 4.13 and FourPhonon 1.3, with our own scripts for the force constants", "known_error": "In our tests near 300 K, some in PBEsol, crystals that were too anharmonic for this method or had imaginary modes came out at 0.3 to 4 times the measured value."}, "notes": ["An element's sites are numbered in the order in which the structure lists them.", "Wavevectors q are in the reciprocal axes of the conventional cell.", "The vibrations are calculated without spin–orbit coupling, which can shift them with such heavy atoms.", "The remaining notes are on the crystal's structure and ground state.", "Without spin–orbit coupling, the gap in r²SCAN of a halide of Tl or Pb is typically about 10% too narrow.", "With spin–orbit coupling a gap in r²SCAN is usually too narrow, so it needn't be nearer the real one than the gap without."], "caution": "Some of these results are doubtful; see the notes after them.", "structure": {"cell": {"a": 8.831, "b": 8.831, "c": 7.456}, "sites": [["Tl", "8g", 0.2494, 0.252, 0.25], ["Al", "4a", 0, 0, 0], ["F", "4c", 0, 0.0042, 0.25], ["F", "8e", 0.203, 0, 0], ["F", "8f", 0, 0.203, 0.5048]], "relaxed_in": "r²SCAN", "starting_structure": "a measured one from the Crystallography Open Database"}, "values": {"conductivity_W_per_m_K": null}, "ground_state": {"method": "r²SCAN", "program": "dft", "energy_above_hull_meV_per_atom": 12, "magnetic_order": "none"}, "notes_on_the_results": {"notes": ["The conductivity isn't settled, since at 600 K the calculated widths of its phonons are on average 43.4% of their frequencies, counting none as over 100%, and we trust this perturbation theory only up to 8%. Without four-phonon scattering, whose calculated rates are unsure once they are so high, the mean width would be 16.1%. The fitted force constants give no imaginary phonon.", "The solution itself came to 0.69 W/(m K), as a mean over directions. That and the figures below may be far off, and count as no values. In our tests, crystals that were too anharmonic mostly came out at 0.4 to 0.9 times their measured conductivities, but CuI at 4 times. The force constants were fitted to the forces in 86 randomly displaced supercells, with Born charges found by perturbation theory with r²SCAN.", "By direction, the solution came to 0.46 W/(m K) along a, 0.46 along b and 1.15 along c.", "The heat capacity is 2.18 MJ/(m³ K). In displacements as large as classical thermal motion's, the cubic forces are 25% of the harmonic ones. The strongest bonds set that figure, which says little of a loosely held atom. Over all the modes, most of which carry little heat, the phonons' widths are on average 43.4% of their frequencies, and would be 16.1% without four-phonon scattering. Four-phonon collisions make 51% of the scattering of those that carry the heat.", "Half of the heat is carried by phonons below 322 cm⁻¹, and nine tenths below 479, in a spectrum that reaches 659. Half is carried by free paths of over 0.49 nm, in modes that hold 9.4% of the heat capacity. Half is carried by phonons that are faster than 2.5 km/s, and half by those that live longer than 0.21 ps. These medians follow whichever modes still carry the heat, so more scattering can raise them. Those figures are of the mean over directions. In the worst one, half of the heat is carried by modes that hold 3.9% of the heat capacity, and the carriers' velocities have a median component that way of 0.89 km/s, and their lifetimes a median of 0.27 ps. In the best, those are 6.4%, 2.6 km/s and 0.19 ps.", "By frequency, in steps of 100 cm⁻¹ from zero, the shares of the heat are 15, 10, 18, 29, 21 and 4%, with 2% above 600. By branch, counted from the lowest at each wavevector, the first 6 carry 2, 1, 1, 2, 1 and 3%, and the other 42 together 90%.", "These are the 8 modes with the largest shares of the heat on this mesh of 350 wavevectors, each with its number of equivalent wavevectors, its frequency, speed and lifetime, and their joint share: branch 39 at q = (2/5, 2/5, 3/7), ×8, 407 cm⁻¹, 5.3 km/s, 0.26 ps, 1.0%; branch 39 at q = (1/5, 2/5, 3/7), ×8, 413 cm⁻¹, 4.8 km/s, 0.31 ps, 0.9%; branch 39 at q = (2/5, 1/5, 3/7), ×8, 413 cm⁻¹, 4.8 km/s, 0.27 ps, 0.8%; branch 6 at q = (0, 0, 1/7), ×2, 24 cm⁻¹, 3.3 km/s, 1.6 ps, 0.8%; branch 39 at q = (3/5, 2/5, 3/7), ×8, 403 cm⁻¹, 5.6 km/s, 0.18 ps, 0.7%; branch 36 at q = (2/5, 2/5, 2/7), ×8, 369 cm⁻¹, 4.1 km/s, 0.27 ps, 0.6%; branch 39 at q = (1/5, 3/5, 3/7), ×8, 403 cm⁻¹, 5.2 km/s, 0.17 ps, 0.6%; branch 39 at q = (3/5, 1/5, 3/7), ×8, 403 cm⁻¹, 5.1 km/s, 0.18 ps, 0.6%. The modes nearest Γ also stand for the longer waves that the mesh misses, so their shares, and those of the lowest frequencies, depend on the mesh. The four-phonon rates are sampled at random, so the lifetime and share of a mode that is scattered mostly that way can be far off.", "It would be 54% higher without four-phonon scattering, the same with one isotope of each element, and 1% lower by relaxation times, which treat every collision as resisting the flow. Tunnelling between modes gives 62% of it, or 0.43 W/(m K), which is left out of the shares of the heat above. In grains of 100 nm, whose walls scatter every phonon, it is 0.69 W/(m K), or 100% as much. That includes 0.43 W/(m K) of tunnelling, which was calculated again with the walls' scattering added to the modes' widths. Of the heat in those grains, tunnelling aside, half is carried below 322 cm⁻¹ and nine tenths below 479, and the lowest three branches carry 5%. With tunnelling, the conductivity within such a grain is 0.46 W/(m K) along a, 0.46 along b and 1.14 along c. Tunnelling isn't calculated again for the mean values without four-phonon scattering and with one isotope of each element, but is held at 0.43 W/(m K).", "By the fitted force constants, the lowest optical mode at Γ is 8 cm⁻¹, moving the atoms mostly along a, with 81% of its kinetic energy on Tl and 19% on F (12% on F2); and the lowest mode of the waves that double the cell, at the zone-boundary point q = (1, 0, 0), is 4 cm⁻¹, with 90% of its kinetic energy on Tl. Under 40 cm⁻¹ the fit can be off by tens of cm⁻¹, and can hide a weak instability. A mode can be low because its atoms are heavy, so these shares needn't show which atom is held most loosely.", "At 600 K its phonons are strongly damped. Heat then also shifts their frequencies, which is left out, and can change the value by a third or more.", "Its harmonic spectrum, by frozen waves, leaves it unsettled whether any mode is imaginary. The lowest came out at 7i cm⁻¹ at the zone-boundary point q = (1, 0, 0).", "The remaining notes are on the crystal's structure and ground state.", "The crystal's relaxation moved far from the starting structure.", "Its volume ends 6% smaller and its cell's b ends 12% shorter than in the measured structure from which it began, which is beyond the usual error.", "The crystal's structure is within 0.1 Å of space group P4/mmm."]}, "run_times": {"this_property": ["Drawing of randomly displaced supercells: 2 s on 4 vCPUs (AMD EPYC).", "r²SCAN single point, 82 runs: from 5 s (64 atoms, 4 k-points) to 23 s (80 atoms, 2×2×2 k-mesh) on 16 vCPUs (AMD EPYC), summing to 16 min.", "r²SCAN single point, 8 runs: from 13 s to 21 s (both of those: 48 atoms, 4 k-points) on 4 vCPUs (AMD EPYC), summing to 2.3 min.", "r²SCAN DFPT permittivity and Born charges with their ground state (16 atoms, 32 k-points, further k-points of its own for the field's response): 18 s on 16 vCPUs (AMD EPYC).", "phono3py and FourPhonon, phonon Boltzmann transport with three-phonon scattering and randomly sampled four-phonon processes, after a fit of force constants to given forces (16 atoms, 350 three-phonon q-points): 4.4 min on 16 vCPUs (AMD EPYC).", "Together these used 5.6 vCPU-hours."]}}